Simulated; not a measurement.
{"series": "Ions by the loss of MeCp from Ir(MeCp)(CO)ₙ, in the gas", "what_changes": "the number of CO ligands, n", "about": "These values are gathered from the members' own records, and the series may have further members that aren't given here. A pair of members is compared in the methods that have both. The methods disagree on it if two put it in opposite orders, each by more than any stated margin, and it's otherwise too close to tell if one is within that margin. Signs are counted likewise. A percentage is null where the mean size is within the margin. Agreement between methods doesn't show that they're right.", "quantities": [{"quantity": "the threshold at 0 K of dissociative attachment, with the electron on what is lost, in eV", "methods_and_checks": ["A threshold is the least energy that an electron has to bring for the parts at rest, with no barrier or resonance calculated, and a negative one means that the step gives out energy. Single points in PySCF, in a triple-zeta basis with diffuse functions (quadruple zeta for CCSD(T)), on ωB97X-D3(BJ) structures, with a shared spin–orbit shift and, unless the value is vertical, zero-point energy. A member may never have been made. Each ion has the lowest form that any start reached. Other isomers weren't searched for, and may lie lower. Thresholds of attachment aren't checked against measurements."], "members": [{"member": "e⁻ + Ir(MeCp) → Ir + MeCp⁻", "note": "The spin–orbit shift, which is only rough for a transition metal's ions, is 0.37 eV for this value.", "ωB97M-V": 1.22, "PBE0-D3(BJ)": 1.3, "r²SCAN-D4": 1.49, "B2GP-PLYP-D3(BJ)": 1.39, "CCSD(T)": 1.35}, {"member": "e⁻ + Ir(MeCp)(CO) → Ir(CO) + MeCp⁻", "note": "The singlet of Ir(MeCp)(CO) lies too close to its triplet to be sure of its spin.", "ωB97M-V": 1.56, "PBE0-D3(BJ)": 1.65, "r²SCAN-D4": 1.71, "B2GP-PLYP-D3(BJ)": 1.62}, {"member": "e⁻ + Ir(MeCp)(CO)2 → Ir(CO)2 + MeCp⁻", "ωB97M-V": 2.39, "PBE0-D3(BJ)": 2.55, "r²SCAN-D4": 2.53, "B2GP-PLYP-D3(BJ)": 2.74}], "agreement": {"margin": 0.05, "all methods": {"on_each_member's_sign": {"agree": 3, "disagree": 0}, "on_each_pair's_order": {"agree": 3, "disagree": 0}}, "PBE0-D3(BJ) against ωB97M-V": {"on_each_member's_sign": {"agree": 3, "disagree": 0}, "on_each_pair's_order": {"agree": 3, "disagree": 0}, "mean_difference": 0.11, "mean_absolute_difference_as_percent_of_the_mean_size": 6.4, "mean_absolute_difference_in_changes_between_members_as_percent_of_their_mean_size": 6.8}, "r²SCAN-D4 against ωB97M-V": {"on_each_member's_sign": {"agree": 3, "disagree": 0}, "on_each_pair's_order": {"agree": 3, "disagree": 0}, "mean_difference": 0.187, "mean_absolute_difference_as_percent_of_the_mean_size": 10.8, "mean_absolute_difference_in_changes_between_members_as_percent_of_their_mean_size": 11.1}, "B2GP-PLYP-D3(BJ) against ωB97M-V": {"on_each_member's_sign": {"agree": 3, "disagree": 0}, "on_each_pair's_order": {"agree": 3, "disagree": 0}, "mean_difference": 0.193, "mean_absolute_difference_as_percent_of_the_mean_size": 11.2, "mean_absolute_difference_in_changes_between_members_as_percent_of_their_mean_size": 24.8}}}, {"quantity": "the threshold at 0 K of dissociative ionisation, in eV", "methods_and_checks": ["A threshold is the least energy that an electron has to bring for the parts at rest, with no barrier or resonance calculated, and a negative one means that the step gives out energy. Single points in PySCF, in a triple-zeta basis with diffuse functions (quadruple zeta for CCSD(T)), on ωB97X-D3(BJ) structures, with a shared spin–orbit shift and, unless the value is vertical, zero-point energy. A member may never have been made. Each ion has the lowest form that any start reached. Other isomers weren't searched for, and may lie lower. The check that follows covers only the members that are marked as within it. On 16 measured thresholds of dissociative ionisation (of halomethanes, three hydrides and three carbonyls), ωB97M-V is off by a mean of 0.25 eV (2.1%), which passes the limit of 3% that was set beforehand, as do its trends."], "members": [{"member": "e⁻ + Ir(MeCp) → Ir⁺ + MeCp + 2 e⁻", "note": "The methods disagree on the spin of Ir⁺: the triplet is lower in ωB97M-V, by up to 0.13 eV. The relaxed Ir⁺ is taken as the quintet in every method. CCSD(T) is unsure, since its triples move it by 0.72 eV for this value. Its own record has more doubts.", "ωB97M-V": 11.69, "PBE0-D3(BJ)": 11.7, "r²SCAN-D4": 11.84, "B2GP-PLYP-D3(BJ)": 11.86, "CCSD(T)": 11.68}, {"member": "e⁻ + Ir(MeCp)(CO) → Ir(CO)⁺ + MeCp + 2 e⁻", "note": "The singlet of Ir(MeCp)(CO) lies too close to its triplet to be sure of its spin.", "ωB97M-V": 11.57, "PBE0-D3(BJ)": 11.77, "r²SCAN-D4": 11.94, "B2GP-PLYP-D3(BJ)": 12.03}, {"member": "e⁻ + Ir(MeCp)(CO)2 → Ir(CO)2⁺ + MeCp + 2 e⁻", "note": "The triplet of Ir(CO)2⁺ lies too close to its singlet to be sure of its spin.", "ωB97M-V": 12.48, "PBE0-D3(BJ)": 12.55, "r²SCAN-D4": 12.55, "B2GP-PLYP-D3(BJ)": 12.92}], "agreement": {"margin": 0.05, "all methods": {"on_each_member's_sign": {"agree": 3, "disagree": 0}, "on_each_pair's_order": {"agree": 2, "disagree": 1}}, "PBE0-D3(BJ) against ωB97M-V": {"on_each_member's_sign": {"agree": 3, "disagree": 0}, "on_each_pair's_order": {"agree": 2, "disagree": 1}, "mean_difference": 0.0933, "mean_absolute_difference_as_percent_of_the_mean_size": 0.8, "mean_absolute_difference_in_changes_between_members_as_percent_of_their_mean_size": 20.9}, "r²SCAN-D4 against ωB97M-V": {"on_each_member's_sign": {"agree": 3, "disagree": 0}, "on_each_pair's_order": {"agree": 2, "disagree": 1}, "mean_difference": 0.197, "mean_absolute_difference_as_percent_of_the_mean_size": 1.7, "mean_absolute_difference_in_changes_between_members_as_percent_of_their_mean_size": 33.0}, "B2GP-PLYP-D3(BJ) against ωB97M-V": {"on_each_member's_sign": {"agree": 3, "disagree": 0}, "on_each_pair's_order": {"agree": 2, "disagree": 1}, "mean_difference": 0.357, "mean_absolute_difference_as_percent_of_the_mean_size": 3.0, "mean_absolute_difference_in_changes_between_members_as_percent_of_their_mean_size": 31.9}}}, {"quantity": "the threshold at 0 K of dissociative attachment, with the electron on what remains, in eV", "methods_and_checks": ["A threshold is the least energy that an electron has to bring for the parts at rest, with no barrier or resonance calculated, and a negative one means that the step gives out energy. Single points in PySCF, in a triple-zeta basis with diffuse functions (quadruple zeta for CCSD(T)), on ωB97X-D3(BJ) structures, with a shared spin–orbit shift and, unless the value is vertical, zero-point energy. A member may never have been made. Each ion has the lowest form that any start reached. Other isomers weren't searched for, and may lie lower. Thresholds of attachment aren't checked against measurements."], "members": [{"member": "e⁻ + Ir(MeCp) → Ir⁻ + MeCp", "ωB97M-V": 1.43, "PBE0-D3(BJ)": 1.43, "r²SCAN-D4": 1.4, "B2GP-PLYP-D3(BJ)": 1.54, "CCSD(T)": 1.35}, {"member": "e⁻ + Ir(MeCp)(CO) → Ir(CO)⁻ + MeCp", "note": "The singlet of Ir(MeCp)(CO) lies too close to its triplet to be sure of its spin.", "ωB97M-V": 2.27, "PBE0-D3(BJ)": 2.01, "r²SCAN-D4": 1.93, "B2GP-PLYP-D3(BJ)": 1.79}, {"member": "e⁻ + Ir(MeCp)(CO)2 → Ir(CO)2⁻ + MeCp", "note": "ωB97M-V lies 0.32 eV outside the other functionals' range for this value, so the main value is unsure. In smaller compounds of transition metals where it did so, CCSD(T) usually lay towards the others.", "ωB97M-V": 2.37, "PBE0-D3(BJ)": 2.06, "r²SCAN-D4": 1.78, "B2GP-PLYP-D3(BJ)": 2.02}], "agreement": {"margin": 0.05, "all methods": {"on_each_member's_sign": {"agree": 3, "disagree": 0}, "on_each_pair's_order": {"agree": 2, "disagree": 1}}, "PBE0-D3(BJ) against ωB97M-V": {"on_each_member's_sign": {"agree": 3, "disagree": 0}, "on_each_pair's_order": {"agree": 2, "disagree": 0, "too_close_to_tell": 1}, "mean_difference": -0.19, "mean_absolute_difference_as_percent_of_the_mean_size": 9.4, "mean_absolute_difference_in_changes_between_members_as_percent_of_their_mean_size": 33.0}, "r²SCAN-D4 against ωB97M-V": {"on_each_member's_sign": {"agree": 3, "disagree": 0}, "on_each_pair's_order": {"agree": 2, "disagree": 1}, "mean_difference": -0.32, "mean_absolute_difference_as_percent_of_the_mean_size": 15.8, "mean_absolute_difference_in_changes_between_members_as_percent_of_their_mean_size": 59.6}, "B2GP-PLYP-D3(BJ) against ωB97M-V": {"on_each_member's_sign": {"agree": 3, "disagree": 0}, "on_each_pair's_order": {"agree": 3, "disagree": 0}, "mean_difference": -0.24, "mean_absolute_difference_as_percent_of_the_mean_size": 15.5, "mean_absolute_difference_in_changes_between_members_as_percent_of_their_mean_size": 62.8}}}]}